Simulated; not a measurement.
{"formula": "NiIrGe2", "space_group": "P2_1/m", "property": "plasma frequency and Fermi velocity", "method": {"name": "r²SCAN", "program": "The DFT code and BoltzTraP2 26.3.1", "known_error": "In our tests on 28 metals, its plasma frequencies missed the measured ones by 13% in the median and were mostly too high, most of all in the magnets Fe and FeSn, at 1.7 and 2.6 times the measured."}, "notes": ["BoltzTraP2 interpolated the bands from 1264 irreducible k-points. The sums over the Fermi surface are at 300 K, without spin–orbit coupling. The plasma frequency is Drude's, unscreened. All electrons are taken to have one mean free path λ, which isn't calculated. Correlations that make electrons heavier are left out."], "caution": "The crystal's structure or ground state is in some doubt; see the notes after the results.", "values": {"plasma_frequency_eV": 3.74, "rms_fermi_velocity_1e5_m_per_s": 6.16, "resistivity_times_mean_free_path_1e-16_ohm_m2": 23.2, "lowest_plasma_frequency_eV": 2.64, "highest_plasma_frequency_eV": 4.94, "resistivity_times_mean_free_path_along_best_axis_1e-16_ohm_m2": 13.7, "resistivity_times_mean_free_path_along_worst_axis_1e-16_ohm_m2": 49.1}, "structure": {"cell": {"a": 5.283, "b": 3.599, "c": 6.16, "beta": 90.11}, "sites": [["Ni", "2e", 0.0054, 0.25, 0.2109], ["Ir", "2e", 0.5004, 0.25, 0.2971], ["Ge", "2e", 0.1885, 0.25, 0.5898], ["Ge", "2e", 0.6993, 0.25, 0.922]], "relaxed_in": "r²SCAN", "starting_structure": "a calculated one from the Open Quantum Materials Database"}, "ground_state": {"method": "r²SCAN", "program": "dft", "energy_above_hull_meV_per_atom": 15, "magnetic_order": "none"}, "notes_on_the_results": {"notes": ["The plasma frequency is 4.94 eV along b, 3.24 at 5° from c and 2.64 at 5° from the normal to the bc plane, with a root mean square of 3.74. On their own k-mesh, these sums have 0.21 states per eV and atom at the Fermi level.", "The resistivity times λ is 13.7 × 10⁻¹⁶ Ω m² along b, 27.7 at 6° from c and 49.1 at 6° from the normal to the bc plane, with a harmonic mean of 23.2.", "The remaining notes are on the crystal's structure and ground state.", "The crystal lies 15 meV per atom above another structure of this formula, one from OQMD in space group Pmn2_1."]}, "run_times": {"this_property": ["r²SCAN single point with band energies, 5 runs (8 atoms, 400 k-points): from 10 s (bands at 186 k-points) to 20 s (bands at 1,264 k-points) on 16 vCPUs (AMD EPYC), summing to 67 s.", "BoltzTraP2, band interpolation and Boltzmann transport, 3 runs (8 atoms, 6 bands): from 6 s (186 irreducible k-points) to 14 s (1,264 irreducible k-points) on 4 vCPUs (AMD EPYC), summing to 27 s.", "Together these used 20 vCPU-minutes."]}}